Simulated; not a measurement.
{"formula": "Ag2MnCl6", "space_group": "P2_1/c", "property": "Bader charges", "method": {"name": "r²SCAN+U (U = 1.7 eV on Mn), with Bader's analysis of the density", "program": "our DFT code", "known_error": "In our tests on over 100 crystals, our DFT code's and VASP's mean charges of an element differed by 0.01 e in the median, and by about 0.3 e at most, in perchlorates, where our DFT code's match a calculation with all the electrons."}, "notes": ["A Bader charge is not an oxidation state: in a salt it's usually smaller, and in an alloy it also counts how the atoms share the space.", "Our own script averages the atoms' charges, and gives any maximum of the density on a bond between two like atoms of a non-metal or metalloid to those atoms.", "Electrons between the atoms, as in an electride, count as an atom's unless the density has a maximum there.", "The remaining notes are on the crystal's structure and ground state.", "r²SCAN+U can choose the wrong magnetic order, or give one to a crystal that really has none.", "With a U, an order of the d orbitals can distort a crystal far more than it really does."], "caution": "The crystal's structure or ground state is in some doubt; see the notes after the results.", "structure": {"cell": {"a": 6.427, "b": 6.102, "c": 12.417, "beta": 116.1}, "sites": [["Ag", "4e", 0.3217, 0.0056, 0.8179], ["Mn", "2a", 0, 0, 0], ["Cl", "4e", 0.0145, 0.2278, 0.8528], ["Cl", "4e", 0.277, 0.7238, 0.4854], ["Cl", "4e", 0.3416, 0.2267, 0.168]], "relaxed_in": "r²SCAN+U (U = 1.7 eV on Mn)", "starting_structure": "a calculated one from the Alexandria database"}, "values": {"mean_charges_e": {"Ag": 0.78, "Mn": 1.6, "Cl": -0.53}, "mean_basin_volumes_Å3": {"Ag": 18.1, "Mn": 9.8, "Cl": 28.4}}, "ground_state": {"method": "r²SCAN+U", "program": "our DFT code", "energy_above_hull_meV_per_atom": 18, "magnetic_order": "ferromagnetic", "kind_of_order_is_decided_in_this_method": false}, "notes_on_the_results": {"notes": ["The remaining notes are on the crystal's structure and ground state.", "The crystal's relaxation began in space group Pnnm with 18 atoms in the primitive cell, and didn't keep that symmetry.", "The crystal comes out as a metal with its U, which suits insulators: a U favours moments, and an order of charges or orbitals that would open a gap can be missed."]}, "run_times": {"this_property": ["Our DFT code, r²SCAN+U single point with Bader charges (36 atoms, 112 k-points, spin-polarised): 8.4 min on 16 vCPUs (Intel Xeon)."]}}